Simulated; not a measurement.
{"formula": "BaSi2O5", "space_group": "Pnma", "property": "relaxed structure and formation energy", "method": {"name": "r²SCAN", "program": "dft", "known_error": "On oxides and halides in our tests, it missed measured formation enthalpies by 0.07 eV per atom and volumes by 1% on average. Its competing phases and elements may have used one too. Put on one zero, their energies agreed within 0.13 meV per atom in nine of ten, but about one magnetic run in fifty ended in another state."}, "notes": ["The hull is built from a list of measured and predicted phases of these elements, in the same method. Most of those were relaxed by a learned potential and then loosely by DFT, which in a few left the potential's cell as it was.", "A label such as O1 counts that element's sites, in the structure's order.", "The formation energy is relative to bcc Ba, diamond Si and O₂ molecules.", "The gap in r²SCAN is typically 20 to 30% too narrow, by our tests."], "values": {"formation_energy_eV_per_atom": -3.175, "energy_above_hull_meV_per_atom": 0, "cohesive_energy_eV_per_atom": 6.37, "band_gap_eV": 5.5, "gap_is_direct": false, "least_direct_gap_eV": 5.67, "density_g_per_cm3": 3.76, "volume_Å3_per_atom": 15.11, "magnetic_order": "none", "dimensions_of_bonding": 3, "is_polar": false, "nearest_neighbours_Å": {"Si–O": 1.58, "Ba–O": 2.73}, "neighbours": {"Ba": "9 O at 2.73 to 3.07 Å", "Si": "4 O (1 at 1.58 and 3 at 1.64 Å) [SiO₄ tetrahedron, angles 105 to 118°]", "O1": "2 Si at 1.64 Å (143° apart) and 1 Ba at 3.00 Å", "O2": "1 Si at 1.58 Å and 3 Ba (1 at 2.73, 1 at 2.83 and 1 at 3.07 Å)", "O3": "2 Si at 1.64 Å (135° apart) and 1 Ba at 2.88 Å"}, "shortest_distances_of_other_pairs_Å": {"Si–Si": 3.03, "Ba–Si": 3.52}, "lowest_mixture_of_other_formulas": [{"formula": "Ba2Si3O8", "space_group": "P2_1/c", "share_of_atoms": 0.812, "formation_energy_eV_per_atom": -3.201, "structure_is_from": "the Materials Project"}, {"formula": "SiO2", "space_group": "P3_221", "share_of_atoms": 0.188, "formation_energy_eV_per_atom": -3.021, "structure_is_from": "the Materials Project"}], "energy_above_that_mixture_meV_per_atom": -8}, "measured": ["Measured at an unlisted temperature: a = 13.530 Å, b = 7.690 Å and c = 4.630 Å (Douglass, American Mineralogist 43, 517, 1958; COD 9000082). The relaxed volume is 0.4% larger. In the measured cell, the relaxed fractional coordinates put every atom within 0.18 Å of its measured place.", "Measured: density 3.712 g/cm³ (sanbornite, single crystal).", "Measured: density 3.73 g/cm³.", "Measured: formation enthalpy -609 kcal/mol (298 K).", "Measured: volume 15.05 Å³/atom (diffraction)."], "structure": {"cell": {"a": 13.56, "b": 7.699, "c": 4.632}, "sites": [["Ba", "4c", 0.0437, 0.25, 0.2155], ["Si", "8d", 0.1834, 0.5481, 0.6378], ["O", "4c", 0.3383, 0.25, 0.0446], ["O", "8d", 0.0865, 0.0374, 0.7618], ["O", "8d", 0.219, 0.0541, 0.3458]], "relaxed_in": "r²SCAN", "before_relaxation": {"source": "a measured one from the Crystallography Open Database", "space_group": "Pnma", "cell": {"a": 13.53, "b": 7.69, "c": 4.63}, "sites": [["Ba", "4c", 0.045, 0.25, 0.213], ["Si", "8d", 0.183, 0.55, 0.637], ["O", "4c", 0.348, 0.25, 0.02], ["O", "8d", 0.084, 0.03, 0.772], ["O", "8d", 0.22, 0.06, 0.354]]}}, "notes_on_the_results": {"notes": ["DFT reaches this structure both by itself and after a learned potential has taken the relaxation's first steps. No distortion of lower symmetry was looked for, except any that an order of spins or orbitals brings, so the crystal may be unstable against one.", "Through its 9 O, Ba shares edges with 6 Ba and 4 Si, and corners with 4 Si. Through its 4 O, Si shares edges with 2 Ba, and corners with 2 Ba and 3 Si (Si–O–Si 135 to 143°).", "Another structure of this formula, a measured one (COD 8103557) in space group C2/c, lies 5 meV per atom above the crystal, which counts as a tie, and has nearly the same volume.", "The relaxed crystal is itself among the listed phases, one from the Materials Project, and the Materials Project or the COD lists a sample in its space group.", "No moments survive from a start with parallel spins.", "The band gap is indirect, from the zone-boundary point k = (0, 0.5, 0) to Γ. The least direct gap lies at Γ. Here k is in the reciprocal axes of the conventional cell."]}, "run_times": {"relaxation_and_ground_state": ["The learned potential PET-MAD, first guess at the structure, which DFT may not use (32 atoms): 14 s on 4 vCPUs (AMD EPYC).", "r²SCAN single point, 2 runs (32 atoms, 24 k-points, spin-polarised): 21 to 29 s each on 4 vCPUs (AMD EPYC).", "r²SCAN single point (32 atoms, 108 k-points): 8 s on 16 vCPUs (AMD EPYC).", "r²SCAN relaxation, 2 runs (32 atoms, 6 steps): 7 s (24 k-points) and 12 s (12 k-points) on 16 vCPUs (AMD EPYC).", "r²SCAN single point with band energies (32 atoms, 24 k-points, bands at 45 k-points): 19 s on 16 vCPUs (AMD EPYC).", "r²SCAN single point with band energies (32 atoms, 24 k-points, bands at 8 k-points): 17 s on 4 vCPUs (AMD EPYC).", "Together these used 18 vCPU-minutes."]}}